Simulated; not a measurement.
{"formula": "Y4AuAl3", "space_group": "P4/mmm", "property": "plasma frequency and Fermi velocity", "method": {"name": "r²SCAN", "program": "The DFT code and BoltzTraP2 26.3.1", "known_error": "In our tests on 28 metals, its plasma frequencies missed the measured ones by 13% in the median and were mostly too high, most of all in the magnets Fe and FeSn, at 1.7 and 2.6 times the measured."}, "notes": ["BoltzTraP2 interpolated the bands from 128 irreducible k-points. The sums over the Fermi surface are at 300 K, without spin–orbit coupling. The plasma frequency is Drude's, unscreened. All electrons are taken to have one mean free path λ, which isn't calculated. Correlations that make electrons heavier are left out."], "structure": {"cell": {"a": 3.613, "c": 14.36}, "sites": [["Y", "2g", 0, 0, 0.122], ["Y", "2g", 0, 0, 0.375], ["Au", "1c", 0.5, 0.5, 0], ["Al", "1d", 0.5, 0.5, 0.5], ["Al", "2h", 0.5, 0.5, 0.251]], "relaxed_in": "r²SCAN", "starting_structure": "a calculated one from the Alexandria database"}, "values": {"plasma_frequency_eV": 3.3, "rms_fermi_velocity_1e5_m_per_s": 4.35, "resistivity_times_mean_free_path_1e-16_ohm_m2": 21.2, "lowest_plasma_frequency_eV": 2.6, "highest_plasma_frequency_eV": 3.59, "resistivity_times_mean_free_path_along_best_axis_1e-16_ohm_m2": 17.8, "resistivity_times_mean_free_path_along_worst_axis_1e-16_ohm_m2": 34.7}, "ground_state": {"method": "r²SCAN", "program": "dft", "energy_above_hull_meV_per_atom": 57, "magnetic_order": "none"}, "notes_on_the_results": {"notes": ["The plasma frequency is 3.59 eV in the ab plane and 2.60 along c, with a root mean square of 3.30. On their own k-mesh, these sums have 0.52 states per eV and atom at the Fermi level.", "The resistivity times λ is 17.8 × 10⁻¹⁶ Ω m² in the ab plane and 34.7 along c, with a harmonic mean of 21.2."]}, "run_times": {"this_property": ["r²SCAN single point with band energies (8 atoms, 256 k-points, bands at 56 k-points): 15 s on 4 vCPUs (AMD EPYC).", "r²SCAN single point with band energies, 2 runs (8 atoms, 256 k-points): 6 s (bands at 128 k-points) and 9 s (bands at 320 k-points) on 16 vCPUs (AMD EPYC).", "BoltzTraP2, band interpolation and Boltzmann transport, 2 runs (8 atoms, 8 bands): 3 s (56 irreducible k-points) and 3 s (128 irreducible k-points) on 4 vCPUs (AMD EPYC).", "Together these used 5.4 vCPU-minutes."]}}